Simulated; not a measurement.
{"formula": "C8H14O10S2", "space_group": "P2_1", "property": "Bader charges", "method": {"name": "r²SCAN+rVV10, with Bader's analysis of the density", "program": "our DFT code", "known_error": "In our tests on over 100 crystals, our DFT code's and VASP's mean charges of an element differed by 0.01 e in the median, and by about 0.3 e at most, in perchlorates, where our DFT code's match a calculation with all the electrons."}, "notes": ["Sites are numbered by element in the order of the structure's list, and are given only where an element's atoms differ by 0.05 e or more.", "A Bader charge is not an oxidation state: in a salt it's usually smaller, and in an alloy it also counts how the atoms share the space.", "Our own script averages the atoms' charges, and gives any maximum of the density on a bond between two like atoms of a non-metal or metalloid to those atoms.", "The remaining notes are on the crystal's structure and ground state.", "In a crystal of molecules, the gap in r²SCAN+rVV10 was typically 35 to 45% narrower than by G₀W₀ in our tests."], "structure": {"cell": {"a": 10.111, "b": 5.165, "c": 11.933, "beta": 93.94}, "sites": [["C", "2a", 0.1245, 0, 0.065], ["C", "2a", 0.1378, 0.4143, 0.3643], ["C", "2a", 0.1603, 0.7751, 0.1431], ["C", "2a", 0.2612, 0.6488, 0.7926], ["C", "2a", 0.2776, 0.5627, 0.9137], ["C", "2a", 0.3019, 0.7916, 0.9937], ["C", "2a", 0.3035, 0.7156, 0.1177], ["C", "2a", 0.315, 0.9647, 0.5642], ["H", "2a", 0.0779, 0.2957, 0.4166], ["H", "2a", 0.0934, 0.6144, 0.1189], ["H", "2a", 0.1549, 0.3126, 0.2867], ["H", "2a", 0.1857, 0.4628, 0.931], ["H", "2a", 0.2314, 0.4693, 0.4084], ["H", "2a", 0.1724, 0.7661, 0.7769], ["H", "2a", 0.2212, 0.8618, 0.5659], ["H", "2a", 0.2599, 0.4797, 0.738], ["H", "2a", 0.3065, 0.1631, 0.5935], ["H", "2a", 0.3315, 0.5131, 0.1307], ["H", "2a", 0.3512, 0.9608, 0.4803], ["H", "2a", 0.3934, 0.8898, 0.9757], ["H", "2a", 0.4172, 0.7985, 0.2517], ["H", "2a", 0.4565, 0.4289, 0.8886], ["O", "2a", 0.0455, 0.1705, 0.0785], ["O", "2a", 0.0386, 0.8552, 0.428], ["O", "2a", 0.0705, 0.1365, 0.7377], ["O", "2a", 0.148, 0.8514, 0.2569], ["O", "2a", 0.1973, 0.9858, 0.9767], ["O", "2a", 0.3827, 0.3859, 0.934], ["O", "2a", 0.3761, 0.8117, 0.7716], ["O", "2a", 0.3916, 0.8827, 0.1807], ["O", "2a", 0.4473, 0.4619, 0.3337], ["O", "2a", 0.4465, 0.5425, 0.6155], ["S", "2a", 0.048, 0.6957, 0.3306], ["S", "2a", 0.4348, 0.8064, 0.6527]], "relaxed_in": "r²SCAN+rVV10", "starting_structure": "a measured one from the Crystallography Open Database"}, "values": {"mean_charges_e": {"C": 0.45, "H": 0.18, "O": -1.27, "S": 3.25}, "charges_of_unlike_sites_e": {"C1": 1.7, "C2": -0.21, "C3": 0.44, "C4": 0.36, "C5": 0.59, "C6": 0.41, "C7": 0.54, "C8": -0.2, "H1": 0.15, "H2": 0.14, "H3": 0.11, "H4": 0.08, "H5": 0.11, "H6": 0.12, "H7": 0.11, "H8": 0.08, "H9": 0.11, "H10": 0.09, "H11": 0.12, "H12": 0.12, "H13": 0.62, "H14": 0.62, "O1": -1.24, "O2": -1.39, "O3": -1.37, "O4": -1.23, "O5": -1.11, "O6": -1.17, "O7": -1.24, "O8": -1.16, "O9": -1.39, "O10": -1.39}, "mean_basin_volumes_Å3": {"C": 7.5, "H": 5.3, "O": 16.4, "S": 5.4}}, "ground_state": {"method": "r²SCAN+rVV10", "program": "our DFT code", "energy_above_hull_meV_per_atom": 223, "magnetic_order": "none"}, "run_times": {"this_property": ["Our DFT code, r²SCAN+rVV10 single point with Bader charges (68 atoms, 72 k-points): 92 s on 16 vCPUs (Intel Xeon)."]}}